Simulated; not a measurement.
{"formula": "Sr2CaSi6", "space_group": "P6/mmm", "property": "optical response and colour of a metal", "method": {"name": "r²SCAN", "program": "dft", "known_error": "In our tests on 21 metals, its reflectance near 633 nm missed the measured one by 4 percentage points in the median, but by 19 to 28 in copper, TiN and AuAl₂, and in an earlier test by 38 in VN."}, "notes": ["The spectrum is that of independent particles, without local fields or spin–orbit coupling. The free electrons' damping isn't calculated, but taken as 0.1 eV. The transitions between bands are smeared by 0.1 eV, and their lifetimes, which would smooth peaks and dips, are left out.", "A reflectance is a flat surface's at normal incidence, and the colour is that of its mirror reflection in daylight. They and ε are means over polarisations. The film is free-standing and has that mean ε, and the sunlight is AM1.5G. The sphere is far smaller than the wavelength, and a value for a range is a mean over photon energy. The dip is the lowest clear local minimum from 390 to 750 nm, and its place is only rough.", "The lowest plasmon is taken as the first energy at which ε₁ rises through zero with an ε₂ under 2, or under 5 if that zero is sharp. The strongest peak of energy loss can lie far higher."], "structure": {"cell": {"a": 7.068, "c": 4.562}, "sites": [["Sr", "2c", "1/3", "2/3", 0], ["Ca", "1a", 0, 0, 0], ["Si", "6k", 0.3318, 0, 0.5]], "relaxed_in": "r²SCAN", "starting_structure": "a calculated one from the Alexandria database"}, "values": {"unscreened_plasma_energy_of_free_electrons_eV": 5.71, "least_unscreened_plasma_energy_over_polarisations_eV": 3.3, "polarisation_of_plasmon_and_onset": "across c", "lowest_plasmon_eV": 2.52, "interband_onset_eV": null, "width_of_clear_window_above_plasmon_eV": 0.0, "reflectance_percent": {"450 nm": 25, "550 nm": 55, "633 nm": 67, "650 nm": 69}, "permittivity_at_633_nm": {"ε1": -9.0, "ε2": 4.2}, "dip_in_reflectance": {"wavelength_nm": 480, "reflectance_percent": 20}, "interband_ε2": {"0.5 eV": 38, "0.75 eV": 48, "1 eV": 41, "1.25 eV": 15, "1.5 eV": 9.1, "2 eV": 3.5, "3 eV": 9.7, "5 eV": 9.0}, "plasmonic_quality_−ε1/ε2_at_633_nm": 2.1, "colour_CIELAB": {"L*": 78, "a*": 6, "b*": 35, "C*": 35}, "sunlight_absorbed_by_an_opaque_piece_percent": 36, "daylight_through_a_10_nm_film_percent": 68, "width_of_hyperbolic_range_eV": 0.0, "absorption_of_a_small_sphere_in_water_um2_per_um3": {"400 to 700 nm": 26, "700 to 1350 nm": 6.1}, "mean_interband_ε2_from_800_to_2500_nm": 31}, "ground_state": {"method": "r²SCAN", "program": "dft", "energy_above_hull_meV_per_atom": 84, "magnetic_order": "none"}, "notes_on_the_results": {"notes": ["The free electrons' plasma energy is 5.71 eV (6.6 across c and 3.3 along c). The plasmon is given for light polarised across c, where the crystal conducts best. With the transitions between bands, the lowest plasmon lies at 2.52 eV, where that polarisation's ε₁ rises through zero and ε₂, with the free electrons' part, is 3.3. With such a loss a zero counts only if its width is under a fifth of its energy, and this one's width is 0.33 eV. By axis, the lowest plasmons are: 2.52 eV across c and none under 8 eV (a zero at 0.69 eV is too damped) along c.", "Up to 8 eV, the mean ε₂ of the transitions between bands has local peaks of 54 at 0.8 eV, 11 at 3.2 eV and 12 at 4.3 eV. For light polarised across c, the ε₂ of the transitions between bands is already over 1 at 0.3 eV, the lowest energy that is looked at, so no onset is given. It is over 1 at the plasmon, so no clear window, in which it would stay under 1, opens there.", "At 633 nm, by axis, ε is −13 + 4.4i across c and −0.69 + 3.8i along c. Depending on the polarisation, it reflects 85% across c and 32% along c, a contrast of 53 points.", "Between 0.5 and 5 eV, a small sphere of it in water absorbs with its most prominent peak at 2.36 eV, where its cross-section for each volume is 70 μm² per μm³ and ε is −3.6 + 2.6i for the polarisation that absorbs most. The sphere's plasmon needs ε₁ near −3.5 and a small ε₂.", "From 4.13 eV to 5.42 eV, ε₁ is negative for one polarisation and positive for another, and that is the widest of several such stretches. But to count as hyperbolic it has to be larger in size than ε₂ in both, and no such range is 0.05 eV wide. Within that stretch it comes nearest at 4.53 eV, where ε is −4.2 + 11i across c and 4.0 + 10i along c."]}, "run_times": {"this_property": ["r²SCAN single point with independent-particle optics (9 atoms, 360 k-points, 102 bands, k·p interpolation between the k-points): 83 s on 4 vCPUs (AMD EPYC)."]}}